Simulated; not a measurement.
{"material": "YPb₂ on AlN(0001)", "family": "contacts to nitride semiconductors", "design": {"semiconductor": "AlN", "face": "(0001)", "contact": "YPb2"}, "name": "YPb₂ on AlN(0001)", "semiconductor": "AlN", "semiconductor_face": "(0001)", "contact": "YPb2", "contact_structure": "relaxed from COD 1523371", "contact_space_group": "Cmcm", "spin": "none, so any magnetic order is left out", "terminating_element": null, "segregated_element": null, "method": "Periodic cells of alternating semiconductor and contact, each with two interfaces and its own orientation of the contact, which takes the strain. The learned potential PET-MAD chose each cell's endings and arrangement. Our DFT code then relaxed all but the semiconductor's middle in r²SCAN (PAW, 480 eV). A barrier joins r²SCAN's Fermi level to the bulk's HSE06 band edges through the electrostatic potential in that middle, with spin–orbit coupling in the valence edge. It is the named face's, and the interface energy is the mean of that face's and the opposite one's. The interface energy is against the bulk semiconductor and the strained contact, whose strain energy is the learned potential's, at the chemical potentials given, which are in the middle of any range that is left free, and against the pure element for any added atoms. That with no reservoir has each cell at the potentials that favour it least, of those that the two crystals allow. A relaxation has settled once its forces are under 0.12 eV/Å and the next step promises under 0.03 eV, or once they are under 0.35 eV/Å and two steps have gained under 0.03 eV.", "check_against_measurements": {"summary": "This method failed its comparison with measurements on such contacts. Against published electron barriers of 13 contacts on GaN and AlN, it was 1.16 eV off (root mean square), though studies of n-type and p-type layers differ by more than that among themselves. Within one study, the difference between two contacts was 1.00 eV off, which is worse than the 0.42 eV of predicting none. AlGaN₂, BN, most compounds and interface energies are unchecked. That comparison came before the search was made to favour stoichiometric faces, and a rerun of most of its cases was still worse than predicting none. The calculated gaps of GaN and AlN are 3.15 and 5.61 eV, against a measured 3.43 (Liu et al., MRS Proceedings) and 6.02 (Physical Review B 82, 075208, 2010). So these values are this method's, and aren't known to be a real contact's.", "properties": {}}, "notes": ["with one cell, the barrier is that of the arrangement found, and another search could give a different one", "on this polar face the barrier is rough, as the potential's slope in the semiconductor's middle is followed in a straight line to the face", "every interface is clean and at 0 K; the search lets the outer 3 to 4 Å of each crystal mix, which for a reactive metal can take up most or all of the contact, as that may be only 11 Å thick", "the search is short and can miss the lowest arrangement, and the barriers have no image lowering or band bending", "the k-mesh is shifted to leave out the zone's centre, so states at a band's very edge aren't sampled; a negative barrier means that the Fermi level lies in the band, and its size is rough", "VASP supplied the band edges' small steps from the k-mesh to the true extrema, and the spin–orbit shift", "in choosing the cells, any more or less N than a stoichiometric face has was priced at whichever end of the semiconductor's range of chemical potentials favours it least", "the search could add or remove outer atoms, so the element that meets the contact needn't be the one that usually ends this face"], "electron_barrier_eV": 2.4, "hole_barrier_eV": 3.21, "hse06_band_gap_eV": 5.61, "interface_energy_J_per_m2": 1.32, "interface_energy_with_no_reservoir_J_per_m2": 1.87, "values_are": "means over the cells", "cells_without_a_result": 0, "barrier_standard_error_eV": 0.27, "barrier_standard_error_is": "from the 0.27 eV by which such a contact's cells usually scatter", "chemical_potentials_against_the_elements_eV": {"Al": -1.63, "N": -1.63, "Y": -0.78, "Pb": -0.39}, "cells": [{"contact_face": "(001)", "contact_strains_percent": [5.3, -6.3], "area_angstrom2": 75.2, "formula": "Al80N81Pb21Y15", "electron_barrier_eV": 2.4, "hole_barrier_eV": 3.21, "interface_energy_J_per_m2": 1.32, "rough_electron_barrier_at_the_opposite_face_eV": 2.0, "k_mesh": [4, 4, 1], "largest_force_eV_per_angstrom": 0.104, "relaxation_settled": true, "thickest_mixed_layer_angstrom": 0.0, "contact_atoms": 36, "contact_atoms_over_3.6_angstrom_from_the_semiconductors": 24, "structure_from_the_learned_potential": {"lattice_angstrom": [[-1.553, 8.069, 0.0], [-9.318, 0.0, 0.0], [0.365, -3.027, 36.563]], "species": ["Y", "Pb", "Pb", "Pb", "Pb", "Pb", "Y", "Y", "Y", "Y", "Y", "N", "N", "N", "N", "N", "N", "N", "N", "N", "Al", "Al", "Al", "Al", "Al", "Al", "Al", "Al", "Al", "N", "N", "N", "N", "N", "N", "N", "N", "N", "Al", "Al", "Al", "Al", "Al", "Al", "Al", "Al", "Al", "N", "N", "N", "N", "N", "N", "N", "N", "N", "Al", "Al", "Al", "Al", "Al", "Al", "Al", "Al", "Al", "N", "N", "N", "N", "N", "N", "N", "N", "N", "Al", "Al", "Al", "Al", "Al", "Al", "Al", "Al", "Al", "N", "N", "N", "N", "N", "N", "N", "N", "N", "Al", "Al", "Al", "Al", "Al", "Al", "Al", "Al", "Al", "N", "N", "N", "N", "N", "N", "N", "N", "N", "Al", "Al", "Al", "Al", "Al", "Al", "Al", "Al", "Al", "N", "N", "N", "N", "N", "N", "N", "N", "N", "Al", "Al", "Al", "Al", "Al", "Al", "Al", "Al", "Al", "N", "N", "N", "N", "N", "N", "N", "N", "N", "Al", "Al", "Al", "Al", "Al", "Al", "Al", "Al", "Al", "N", "N", "N", "N", "N", "N", "N", "N", "N", "Al", "Al", "Al", "Al", "Al", "Al", "Al", "Al", "Y", "Pb", "Pb", "Pb", "Pb", "Y", "Y", "Y", "Y", "Pb", "Pb", "Pb", "Pb", "Y", "Y", "Pb", "Pb", "Pb", "Pb", "Y", "Y", "Pb", "Pb", "Pb", "Pb"], "cartesian_positions_angstrom": [[-5.249, 3.873, -14.949], [-3.255, 1.225, -14.564], [-10.156, 3.782, -14.32], [-2.929, 6.466, -14.585], [-7.21, 6.487, -14.137], [-7.71, 1.379, -14.167], [-10.049, 6.52, -12.31], [-7.558, 3.978, -12.185], [-1.253, 1.27, -12.182], [-5.14, 1.097, -12.076], [-4.672, 6.115, -12.009], [-4.671, 8.025, -10.502], [-9.3, 0.0, -10.447], [-6.206, 5.342, -10.35], [-9.293, 5.427, -10.393], [-3.157, 5.375, -10.393], [-6.202, 0.072, -10.272], [-1.532, 2.593, -10.34], [-4.699, 2.583, -10.296], [-7.761, 2.8, -10.214], [-1.569, 4.437, -9.817], [-3.068, 7.156, -9.709], [-6.252, 7.158, -9.672], [-3.113, 1.764, -9.693], [-4.661, 4.368, -9.677], [-9.258, 1.822, -9.64], [-9.276, 7.237, -9.642], [-6.27, 1.842, -9.552], [-7.785, 4.571, -9.524], [-1.55, 4.477, -7.878], [-3.101, 7.178, -7.836], [-6.204, 7.165, -7.801], [-3.106, 1.772, -7.811], [-4.659, 4.462, -7.799], [-9.325, 7.182, -7.782], [-9.307, 1.786, -7.776], [-6.225, 1.799, -7.706], [-7.772, 4.514, -7.698], [-3.097, 5.369, -7.216], [-1.557, 2.694, -7.202], [-4.651, 8.063, -7.176], [-4.648, 2.679, -7.152], [-9.357, 5.386, -7.156], [-6.187, 5.382, -7.141], [-7.759, 8.064, -7.147], [-0.01, 0.002, -7.158], [-7.776, 2.698, -7.119], [-7.763, 8.06, -5.274], [-7.771, 2.693, -5.255], [-9.333, 5.383, -5.28], [-4.655, 8.065, -5.294], [-4.651, 2.686, -5.276], [-6.202, 5.38, -5.27], [-0.006, -0.001, -5.284], [-1.556, 2.693, -5.308], [-3.103, 5.378, -5.318], [-9.323, 7.173, -4.665], [-9.326, 1.795, -4.668], [-1.561, 4.481, -4.673], [-6.207, 7.173, -4.664], [-6.21, 1.792, -4.667], [-7.769, 4.491, -4.668], [-3.107, 7.165, -4.674], [-3.1, 1.79, -4.672], [-4.65, 4.48, -4.671], [-9.318, 7.173, -2.781], [-9.318, 1.793, -2.781], [-1.553, 4.483, -2.781], [-6.212, 7.173, -2.781], [-6.212, 1.793, -2.781], [-7.765, 4.483, -2.781], [-3.106, 7.173, -2.781], [-3.106, 1.793, -2.781], [-4.659, 4.483, -2.781], [-7.765, 8.069, -2.193], [-7.765, 2.69, -2.193], [-9.318, 5.38, -2.193], [-4.659, 8.069, -2.193], [-4.659, 2.69, -2.193], [-6.212, 5.38, -2.193], [0.0, 0.0, -2.193], [-1.553, 2.69, -2.193], [-3.106, 5.38, -2.193], [-7.765, 8.069, -0.294], [-7.765, 2.69, -0.294], [-9.318, 5.38, -0.294], [-4.659, 8.069, -0.294], [-4.659, 2.69, -0.294], [-6.212, 5.38, -0.294], [0.0, 0.0, -0.294], [-1.553, 2.69, -0.294], [-3.106, 5.38, -0.294], [-9.318, 7.173, 0.294], [-9.318, 1.793, 0.294], [-1.553, 4.483, 0.294], [-6.212, 7.173, 0.294], [-6.212, 1.793, 0.294], [-7.765, 4.483, 0.294], [-3.106, 7.173, 0.294], [-3.106, 1.793, 0.294], [-4.659, 4.483, 0.294], [-9.318, 7.173, 2.193], [-9.318, 1.793, 2.193], [-1.553, 4.483, 2.193], [-6.212, 7.173, 2.193], [-6.212, 1.793, 2.193], [-7.765, 4.483, 2.193], [-3.106, 7.173, 2.193], [-3.106, 1.793, 2.193], [-4.659, 4.483, 2.193], [-7.765, 8.069, 2.781], [-7.765, 2.69, 2.781], [-9.318, 5.38, 2.781], [-4.659, 8.069, 2.781], [-4.659, 2.69, 2.781], [-6.212, 5.38, 2.781], [0.0, 0.0, 2.781], [-1.553, 2.69, 2.781], [-3.106, 5.38, 2.781], [-7.766, 8.064, 4.695], [-7.764, 2.692, 4.699], [-9.32, 5.385, 4.695], [-4.657, 8.065, 4.698], [-4.659, 2.694, 4.685], [-6.21, 5.38, 4.689], [0.0, -0.006, 4.689], [-1.552, 2.693, 4.69], [-3.109, 5.381, 4.692], [-9.321, 7.175, 5.269], [-9.321, 1.784, 5.244], [-1.558, 4.49, 5.26], [-6.212, 7.167, 5.265], [-6.204, 1.789, 5.25], [-7.764, 4.495, 5.256], [-3.101, 7.169, 5.27], [-3.108, 1.795, 5.244], [-4.66, 4.486, 5.271], [-3.105, 1.798, 7.148], [-9.321, 1.774, 7.158], [-6.2, 1.783, 7.161], [-1.56, 4.491, 7.178], [-7.766, 4.503, 7.172], [-6.21, 7.168, 7.192], [-4.662, 4.486, 7.188], [-3.093, 7.171, 7.202], [-9.325, 7.181, 7.211], [-7.763, 2.691, 7.648], [-1.553, 2.688, 7.684], [-3.101, 0.012, 7.704], [-4.65, 2.693, 7.741], [-6.207, -0.001, 7.739], [-9.327, 5.382, 7.742], [-0.001, 0.006, 7.769], [-3.121, 5.373, 7.786], [-6.203, 5.374, 7.783], [-7.765, 2.694, 9.527], [-1.541, 2.679, 9.59], [-4.646, 2.578, 9.626], [-3.088, 0.006, 9.621], [-3.057, 5.414, 9.695], [-7.774, 8.056, 9.706], [-9.345, 5.37, 9.692], [-6.292, 5.424, 9.701], [-9.309, 0.034, 9.81], [-7.793, 4.462, 10.164], [-6.239, 1.796, 10.143], [-3.078, 1.778, 10.204], [-9.291, 1.877, 10.203], [-6.186, 7.195, 10.184], [-1.571, 4.451, 10.192], [-3.127, 7.175, 10.226], [-9.304, 7.15, 10.319], [-4.692, 4.389, 10.944], [-7.435, 3.021, 12.623], [-2.254, 3.094, 12.775], [-4.408, 6.739, 12.908], [-8.959, 6.31, 13.013], [-0.278, 0.601, 13.167], [-5.066, 0.91, 13.197], [-6.681, 5.646, 15.106], [-2.07, 5.67, 15.196], [-8.85, 8.299, 15.354], [-2.667, 0.418, 15.36], [-9.264, 3.233, 15.232], [-4.453, 3.339, 15.137], [-0.264, 0.689, 17.45], [-4.995, 0.714, 17.493], [-7.036, 3.192, 17.44], [-2.277, 3.244, 17.574], [-9.011, 6.047, 17.543], [-4.386, 6.126, 17.499], [-6.793, 5.688, 19.832], [-1.958, 5.88, 19.928], [-8.951, 8.381, 19.77], [-4.121, 8.42, 19.603], [-9.206, 3.187, 19.925], [-4.635, 3.387, 19.595]]}, "structure_relaxed_in_r2scan": {"lattice_angstrom": [[-1.553, 8.069, 0.0], [-9.318, 0.0, 0.0], [0.311, -2.927, 36.567]], "species": ["Y", "Pb", "Pb", "Pb", "Pb", "Pb", "Y", "Y", "Y", "Y", "Y", "N", "N", "N", "N", "N", "N", "N", "N", "N", "Al", "Al", "Al", "Al", "Al", "Al", "Al", "Al", "Al", "N", "N", "N", "N", "N", "N", "N", "N", "N", "Al", "Al", "Al", "Al", "Al", "Al", "Al", "Al", "Al", "N", "N", "N", "N", "N", "N", "N", "N", "N", "Al", "Al", "Al", "Al", "Al", "Al", "Al", "Al", "Al", "N", "N", "N", "N", "N", "N", "N", "N", "N", "Al", "Al", "Al", "Al", "Al", "Al", "Al", "Al", "Al", "N", "N", "N", "N", "N", "N", "N", "N", "N", "Al", "Al", "Al", "Al", "Al", "Al", "Al", "Al", "Al", "N", "N", "N", "N", "N", "N", "N", "N", "N", "Al", "Al", "Al", "Al", "Al", "Al", "Al", "Al", "Al", "N", "N", "N", "N", "N", "N", "N", "N", "N", "Al", "Al", "Al", "Al", "Al", "Al", "Al", "Al", "Al", "N", "N", "N", "N", "N", "N", "N", "N", "N", "Al", "Al", "Al", "Al", "Al", "Al", "Al", "Al", "Al", "N", "N", "N", "N", "N", "N", "N", "N", "N", "Al", "Al", "Al", "Al", "Al", "Al", "Al", "Al", "Y", "Pb", "Pb", "Pb", "Pb", "Y", "Y", "Y", "Y", "Pb", "Pb", "Pb", "Pb", "Y", "Y", "Pb", "Pb", "Pb", "Pb", "Y", "Y", "Pb", "Pb", "Pb", "Pb"], "cartesian_positions_angstrom": [[-5.154, 3.754, -14.866], [-3.275, 1.105, -14.545], [-10.268, 3.836, -14.224], [-2.887, 6.435, -14.515], [-7.128, 6.478, -14.118], [-7.728, 1.339, -14.156], [-9.977, 6.607, -12.336], [-7.613, 3.973, -12.188], [-1.272, 1.268, -12.19], [-5.195, 1.156, -12.102], [-4.646, 6.072, -12.021], [-4.66, 8.028, -10.449], [-9.293, 0.016, -10.379], [-6.209, 5.35, -10.3], [-9.29, 5.434, -10.346], [-3.164, 5.373, -10.321], [-6.211, 0.076, -10.236], [-1.534, 2.594, -10.286], [-4.697, 2.587, -10.226], [-7.758, 2.797, -10.181], [-1.565, 4.443, -9.826], [-3.068, 7.163, -9.706], [-6.248, 7.169, -9.686], [-3.115, 1.761, -9.684], [-4.668, 4.371, -9.663], [-9.261, 1.818, -9.638], [-9.282, 7.232, -9.632], [-6.269, 1.842, -9.542], [-7.781, 4.573, -9.526], [-1.549, 4.478, -7.847], [-3.101, 7.178, -7.804], [-6.202, 7.171, -7.78], [-3.104, 1.769, -7.776], [-4.662, 4.465, -7.763], [-9.324, 7.182, -7.751], [-9.304, 1.789, -7.747], [-6.228, 1.8, -7.676], [-7.772, 4.515, -7.68], [-3.095, 5.368, -7.223], [-1.556, 2.694, -7.212], [-4.649, 8.062, -7.178], [-4.647, 2.678, -7.162], [-9.356, 5.386, -7.164], [-6.19, 5.388, -7.152], [-7.759, 8.064, -7.156], [-0.008, 0.005, -7.165], [-7.776, 2.702, -7.129], [-7.763, 8.06, -5.263], [-7.77, 2.694, -5.246], [-9.332, 5.383, -5.269], [-4.655, 8.064, -5.279], [-4.651, 2.688, -5.266], [-6.204, 5.383, -5.261], [-0.004, 0.001, -5.271], [-1.556, 2.694, -5.295], [-3.102, 5.38, -5.303], [-9.322, 7.173, -4.676], [-9.326, 1.797, -4.679], [-1.56, 4.481, -4.684], [-6.207, 7.173, -4.673], [-6.21, 1.793, -4.68], [-7.768, 4.491, -4.679], [-3.105, 7.165, -4.683], [-3.1, 1.791, -4.684], [-4.65, 4.482, -4.683], [-9.318, 7.173, -2.781], [-9.318, 1.793, -2.781], [-1.553, 4.483, -2.781], [-6.212, 7.173, -2.781], [-6.212, 1.793, -2.781], [-7.765, 4.483, -2.781], [-3.106, 7.173, -2.781], [-3.106, 1.793, -2.781], [-4.659, 4.483, -2.781], [-7.765, 8.069, -2.193], [-7.765, 2.69, -2.193], [-9.318, 5.38, -2.193], [-4.659, 8.069, -2.193], [-4.659, 2.69, -2.193], [-6.212, 5.38, -2.193], [0.0, 0.0, -2.193], [-1.553, 2.69, -2.193], [-3.106, 5.38, -2.193], [-7.765, 8.069, -0.294], [-7.765, 2.69, -0.294], [-9.318, 5.38, -0.294], [-4.659, 8.069, -0.294], [-4.659, 2.69, -0.294], [-6.212, 5.38, -0.294], [0.0, 0.0, -0.294], [-1.553, 2.69, -0.294], [-3.106, 5.38, -0.294], [-9.318, 7.173, 0.294], [-9.318, 1.793, 0.294], [-1.553, 4.483, 0.294], [-6.212, 7.173, 0.294], [-6.212, 1.793, 0.294], [-7.765, 4.483, 0.294], [-3.106, 7.173, 0.294], [-3.106, 1.793, 0.294], [-4.659, 4.483, 0.294], [-9.318, 7.173, 2.193], [-9.318, 1.793, 2.193], [-1.553, 4.483, 2.193], [-6.212, 7.173, 2.193], [-6.212, 1.793, 2.193], [-7.765, 4.483, 2.193], [-3.106, 7.173, 2.193], [-3.106, 1.793, 2.193], [-4.659, 4.483, 2.193], [-7.765, 8.069, 2.781], [-7.765, 2.69, 2.781], [-9.318, 5.38, 2.781], [-4.659, 8.069, 2.781], [-4.659, 2.69, 2.781], [-6.212, 5.38, 2.781], [0.0, 0.0, 2.781], [-1.553, 2.69, 2.781], [-3.106, 5.38, 2.781], [-7.766, 8.063, 4.682], [-7.763, 2.692, 4.683], [-9.319, 5.385, 4.682], [-4.657, 8.066, 4.683], [-4.658, 2.696, 4.674], [-6.21, 5.381, 4.678], [0.001, -0.007, 4.676], [-1.551, 2.694, 4.676], [-3.109, 5.381, 4.681], [-9.32, 7.174, 5.286], [-9.319, 1.783, 5.253], [-1.556, 4.491, 5.271], [-6.212, 7.169, 5.278], [-6.203, 1.788, 5.26], [-7.764, 4.494, 5.269], [-3.101, 7.17, 5.282], [-3.107, 1.796, 5.255], [-4.661, 4.488, 5.285], [-3.102, 1.799, 7.14], [-9.319, 1.775, 7.143], [-6.2, 1.781, 7.148], [-1.557, 4.492, 7.167], [-7.768, 4.501, 7.166], [-6.212, 7.172, 7.181], [-4.664, 4.488, 7.186], [-3.094, 7.173, 7.187], [-9.324, 7.177, 7.206], [-7.76, 2.687, 7.675], [-1.548, 2.689, 7.706], [-3.101, 0.011, 7.732], [-4.652, 2.69, 7.762], [-6.207, -0.001, 7.776], [-9.327, 5.377, 7.781], [-0.002, 0.006, 7.799], [-3.116, 5.377, 7.809], [-6.208, 5.38, 7.812], [-7.76, 2.685, 9.532], [-1.53, 2.68, 9.588], [-4.645, 2.567, 9.625], [-3.086, 0.009, 9.624], [-3.044, 5.426, 9.692], [-7.778, 8.059, 9.71], [-9.348, 5.362, 9.712], [-6.304, 5.438, 9.704], [-9.311, 0.031, 9.78], [-7.788, 4.452, 10.214], [-6.237, 1.796, 10.203], [-3.068, 1.781, 10.226], [-9.288, 1.873, 10.232], [-6.184, 7.202, 10.243], [-1.583, 4.444, 10.247], [-3.13, 7.178, 10.273], [-9.31, 7.154, 10.345], [-4.686, 4.384, 10.942], [-7.437, 3.022, 12.624], [-2.31, 3.066, 12.8], [-4.464, 6.763, 12.864], [-9.05, 6.376, 13.032], [-0.287, 0.665, 13.264], [-5.123, 0.97, 13.351], [-6.741, 5.59, 15.037], [-2.088, 5.647, 15.16], [-8.856, 8.303, 15.408], [-2.645, 0.325, 15.391], [-9.309, 3.258, 15.394], [-4.47, 3.35, 15.382], [-0.259, 0.653, 17.491], [-5.004, 0.672, 17.507], [-7.044, 3.15, 17.548], [-2.255, 3.169, 17.725], [-9.032, 6.053, 17.546], [-4.428, 6.09, 17.497], [-6.83, 5.736, 19.812], [-2.014, 5.846, 19.92], [-8.961, 8.402, 19.855], [-4.109, 8.391, 19.637], [-9.173, 3.264, 20.08], [-4.734, 3.36, 19.714]]}}], "notes_on_the_results": {"notes": ["the search could add or remove atoms at the chemical potentials given, as if from a reservoir, and the interface energy includes what that gained; had the two crystals been their only source, with pure elements left over, the same cells would give 1.87 J/m², or less if those elements reacted in turn"]}, "run_times": ["structure search with the learned potential PET-MAD (197 atoms): 537 s on 16 vCPUs (Intel Xeon).", "r²SCAN relaxation in our DFT code (197 atoms): 687 s on 16 vCPUs (AMD EPYC).", "r²SCAN single point in our DFT code (197 atoms): 737 s on 16 vCPUs (AMD EPYC)."]}